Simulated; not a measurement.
{"formula": "NiS", "space_group": "R3m", "property": "relaxed structure and ground state", "method": {"name": "MS2", "program": "VASP 6.6.1", "in_general": "The crystal is relaxed with density functional theory in VASP, a plane-wave PAW code, using MS2, a meta-GGA functional, with spin. DFT starts from a learned potential's guess (PET-MAD or PET-OMat) where that lies near the starting structure, and from the starting structure too where the guess goes far. A few collinear magnetic orders are tried wherever a moment survives, and the relaxation keeps the starting symmetry unless such an order lowers it. All this is at 0 K, for perfectly ordered crystals, without zero-point energy, spin–orbit coupling, a Hubbard U or long-range dispersion forces. VASP gives the energies, forces and stresses, and our own optimiser moves the atoms and the cell, with the stress corrected for the finite cutoff. In our tests, runs on one structure settled in states up to 0.17 eV per atom apart, and volumes were up to 8% too small.", "caveats": ["The ground state's runs didn't search the filling of the open d or f shell, so a state of lower energy, perhaps with a gap, may have been missed.", "In our tests on magnetic metals, MS2's runs in VASP on one structure settled in states up to 0.17 eV per atom apart."]}, "structure": {"cell": {"a": 9.678, "c": 3.159}, "sites": [["Ni", "9b", 0.0861, 0.9139, 0], ["S", "9b", 0.2209, 0.7791, 0.1474]], "relaxed_in": "MS2", "starting_structure": "a measured one from the Crystallography Open Database", "before_relaxation": {"space_group": "R3m", "cell": {"a": 9.607, "c": 3.143}, "sites": [["Ni", "9b", 0.0877, 0.9123, 0], ["S", "9b", 0.2211, 0.7789, 0.1421]]}}, "values": {"volume_Å3_per_atom": 14.24, "density_g_per_cm3": 5.29, "formation_energy_eV_per_atom": -0.407, "band_gap_eV": 0.0, "magnetic_order": "antiferromagnetic", "net_spin_moment_μB_per_formula_unit": 0.0, "largest_atomic_spin_moment_μB": 0.89}, "measured": ["Measured at an unlisted temperature: a = 9.607 Å and c = 3.143 Å (Grice and Ferguson, The Canadian Mineralogist 12, 248, 1974; COD 9004078). The relaxed volume is 2.0% larger. In the measured cell, the relaxed fractional coordinates put every atom within 0.03 Å of its measured place."], "notes_on_the_results": {"notes": ["Relaxed NiS: space group R3m, 6 atoms in the primitive cell, 14.24 Å³ per atom, 5.29 g/cm³", "Neighbours: Ni has 5 S (2 at 2.28, 1 at 2.31 and 2 at 2.37 Å) and 2 Ni at 2.50 Å. S has 5 Ni (2 at 2.28, 1 at 2.31 and 2 at 2.37 Å).", "Formation energy: −0.407 eV per atom, from ferromagnetic fcc Ni (space group Fm-3m) and orthorhombic S₈ (space group Fddd).", "Magnetism: antiferromagnetic, with no net moment. Spins are parallel out to 2.50 Å, and opposed in all of the Ni–Ni pairs at 3.16 Å and in all at 3.79 Å. The spins form alternating (001) layers, 1.1 Å apart. The moments within atomic spheres, whose radii are about 0.4 of each atom's shortest bond and so grow with it, are Ni ±0.89 μB.", "This is the lowest state found from 15 collinear starts. On one structure close to the final one, rougher runs with fewer k-points give the states these energies in meV per Ni, by the share of Ni–Ni pairs that are opposed: this order (none at 2.50 Å, all at 3.16 Å and all at 3.79 Å), −124; none at 2.50 Å, all at 3.16 Å and 1/3 at 3.79 Å, −123; none at 2.50 Å, all at 3.16 Å and none at 3.79 Å (0.9 μB on only 2/3 of the Ni), −65; 2/3 at 2.50 Å, none at 3.16 Å and 2/3 at 3.79 Å, −32; no moments, 0. With each relaxed and with the full k-points, this state lies 100 meV per Ni below the state without moments. The list leaves out further states, from −4.9 up.", "Band gap (MS2): none, so it is a metal. The density of states at the Fermi level, averaged over about 0.1 eV, is 0.30 per eV per atom."]}, "run_times": {"this_calculation": ["VASP, MS2 single point, 11 runs: from 1.8 min (6 atoms, 54 k-points, spin-polarised, light settings) to 21 min (6 atoms, 350 k-points, spin-polarised, light settings) on 4 vCPUs, summing to 86 min.", "VASP, MS2 single point, 9 runs (12 atoms, spin-polarised): from 4.9 min (180 k-points, light settings) to 2.9 h (175 k-points, light settings) on 16 vCPUs, summing to 8.9 h.", "The learned potential PET-OMat, finite-difference Hessian to precondition DFT's relaxation, 6 runs: from 9 s to 13 s (both of those: 12 atoms) on 4 vCPUs, summing to 64 s.", "VASP, MS2 relaxation, 5 runs (spin-polarised): from 14 min (6 atoms, 250 k-points, 5 steps) to 34 min (12 atoms, 5×5×5 k-mesh, 5 steps) on 16 vCPUs, summing to 1.9 h.", "VASP, MS2 relaxation (12 atoms, 448 k-points, spin-polarised, 3 steps): 38 min on 32 vCPUs (AMD EPYC).", "VASP, MS2 single point with band energies (12 atoms, 448 k-points, bands at 103 k-points, spin-polarised): 31 min on 16 vCPUs (AMD EPYC).", "Together these used 207 vCPU-hours."]}}